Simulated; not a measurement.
{"formula": "FeCo2", "space_group": "P2/m", "property": "electric field gradients and quadrupole couplings", "method": {"name": "r²SCAN", "program": "dft", "known_error": "In our tests on 74 crystals, none a known magnet or with a U, 83 quadrupole couplings lay typically 10% from the measured ones, but small ones can be far off, and in four salts with nearly degenerate d orbitals Fe's Mössbauer splittings were mostly 1.6 to 3 times too large."}, "notes": ["The gradients are for atoms at rest. Vzz is the tensor's principal value of largest size. A coupling is the size of eQVzz/h, for the isotope's tabulated quadrupole moment Q (Stone, IAEA, INDC(NDS)-0833, 2021). A site's number counts its element's sites in the structure's order.", "The gradients are those of the magnetic state, whose order, uneven filling of the orbitals or slight distortion can give a site a gradient or an asymmetry that the structure's symmetry forbids. Where it makes a site's atoms differ, the largest is given. An NQR line leaves out the hyperfine field of that order, which would split it.", "The remaining notes are on the crystal's structure and ground state.", "r²SCAN puts the magnetic metals Cr, Fe and Co too low in energy beside many of their compounds, so one that has been made can seem unstable, most of all where that element is among its competing phases.", "r²SCAN can give a metal moments that are too large, or that the real one lacks, and can choose the wrong order."], "caution": "Some of these results are doubtful; see the notes after them.", "structure": {"cell": {"a": 2.446, "b": 3.986, "c": 6.915, "beta": 89.86}, "sites": [["Fe", "2m", 0.331, 0, 0.3314], ["Co", "1a", 0, 0, 0], ["Co", "1f", 0, 0.5, 0.5], ["Co", "2n", 0.3396, 0.5, 0.8342]], "relaxed_in": "r²SCAN", "starting_structure": "a calculated one from the Alexandria database"}, "values": {"sites": {"Fe": {"Vzz_1e21_V_per_m2": 1.57, "asymmetry": 0.61}, "Co1": {"Vzz_1e21_V_per_m2": -1.65, "asymmetry": 0.1, "Vzz_axis": "along c", "isotope": "59Co", "quadrupole_coupling_size_MHz": 16.7, "highest_NQR_line_MHz": 3.58}, "Co2": {"Vzz_1e21_V_per_m2": -1.88, "asymmetry": 0.63, "Vzz_axis": "along b", "isotope": "59Co", "quadrupole_coupling_size_MHz": 19.1, "highest_NQR_line_MHz": 3.93}, "Co3": {"Vzz_1e21_V_per_m2": -1.52, "asymmetry": 0.52, "Vzz_axis": "along b", "isotope": "59Co", "quadrupole_coupling_size_MHz": 15.4, "highest_NQR_line_MHz": 3.2}}}, "ground_state": {"method": "r²SCAN", "program": "dft", "energy_above_hull_meV_per_atom": 58, "magnetic_order": "ferromagnetic"}, "notes_on_the_results": {"notes": ["By Löwdin's projections, Co1's d orbitals hold 7.72 electrons, and dxy + dx²−y² − (dxz + dyz)/2 − dz² is −0.05, with z along the axis of Vzz; Co2's d orbitals hold 7.73 electrons, and dxy + dx²−y² − (dxz + dyz)/2 − dz² is −0.06, with z along the axis of Vzz; Co3's d orbitals hold 7.72 electrons, and dxy + dx²−y² − (dxz + dyz)/2 − dz² is −0.04, with z along the axis of Vzz. These counts move charge from anions to cations, so they compare only between sites with like neighbours, and to about 0.03 electron. A positive imbalance makes Vzz more positive, but uneven p orbitals, which aren't counted, often outweigh it.", "At Fe, a coarser mesh of k-points may change the gradient by up to a quarter, or by 0.04 × 10²¹ V/m² where it is small.", "The remaining notes are on the crystal's structure and ground state.", "Another structure of this formula, one from Alexandria in space group P4/mmm, lies 46 meV per atom below the crystal."]}, "run_times": {"this_property": ["r²SCAN single point with electric field gradients, 2 runs (6 atoms, spin-polarised): 38 s (2,736 k-points) and 3.2 min (5,712 k-points) on 16 vCPUs.", "r²SCAN single point (6 atoms, 1,260 k-points, spin-polarised): 49 s on 16 vCPUs (Intel Xeon).", "Together these used 75 vCPU-minutes."]}}